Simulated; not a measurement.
{"formula": "ZrNi6Ga6", "space_group": "Immm", "property": "plasma frequency and Fermi velocity", "method": {"name": "r²SCAN", "program": "The DFT code and BoltzTraP2 26.3.1", "known_error": "In our tests on 28 metals, its plasma frequencies missed the measured ones by 13% in the median and were mostly too high, most of all in the magnets Fe and FeSn, at 1.7 and 2.6 times the measured."}, "notes": ["BoltzTraP2 interpolated the bands from 4508 irreducible k-points. The sums over the Fermi surface are at 300 K, without spin–orbit coupling. The plasma frequency is Drude's, unscreened. All electrons are taken to have one mean free path λ, which isn't calculated. Correlations that make electrons heavier are left out.", "These are the figures of the magnetic order that is given, and can change much with that order."], "caution": "The crystal's structure or ground state is in some doubt; see the notes after the results.", "values": {"plasma_frequency_eV": 3.25, "rms_fermi_velocity_1e5_m_per_s": 3.06, "resistivity_times_mean_free_path_1e-16_ohm_m2": 16.7, "lowest_plasma_frequency_eV": 2.46, "highest_plasma_frequency_eV": 4.42, "resistivity_times_mean_free_path_along_best_axis_1e-16_ohm_m2": 10.3, "resistivity_times_mean_free_path_along_worst_axis_1e-16_ohm_m2": 24.4, "spin_polarisation_of_current_percent": -2}, "structure": {"cell": {"a": 4.927, "b": 8.095, "c": 8.507}, "sites": [["Zr", "2a", 0, 0, 0], ["Ni", "4h", 0, 0.261, 0.5], ["Ni", "8k", 0.25, 0.25, 0.25], ["Ga", "4g", 0, 0.3388, 0], ["Ga", "4i", 0, 0, 0.3425], ["Ga", "4j", 0.5, 0, 0.1798]], "relaxed_in": "r²SCAN", "starting_structure": "a calculated one from the Alexandria database"}, "ground_state": {"method": "r²SCAN", "program": "dft", "energy_above_hull_meV_per_atom": 13, "magnetic_order": "ferromagnetic", "kind_of_order_is_decided_in_this_method": false}, "notes_on_the_results": {"notes": ["The plasma frequency is 4.42 eV along b, 2.48 along a and 2.46 along c, with a root mean square of 3.25.", "The resistivity times λ is 10.3 × 10⁻¹⁶ Ω m² along b, 23.8 along c and 24.4 along a, with a harmonic mean of 16.7.", "The mean plasma frequency is 2.28 eV for the majority spin and 2.32 eV for the minority spin, which add in squares. In these sums the two spins have 0.38 and 0.19 states per eV and atom, with root-mean-square velocities of 2.62 and 3.80 × 10⁵ m/s. With one relaxation time, the current's spin polarisation is 2%, in favour of the minority spin.", "The remaining notes are on the crystal's structure and ground state.", "The magnetic order is undecided, since the lowest states are too close to rank with confidence. DFT often gives a metal weak moments that the real one lacks, so this one's may not be real."]}, "run_times": {"this_property": ["r²SCAN single point with band energies, 20 runs (13 atoms, 540 k-points, spin-polarised): from 34 s (bands at 89 k-points) to 64 s (bands at 320 k-points) on 16 vCPUs (AMD EPYC), summing to 17 min.", "BoltzTraP2, band interpolation and Boltzmann transport, 4 runs (13 atoms, 15 bands): from 5 s (89 irreducible k-points) to 16 s (1,408 irreducible k-points) on 4 vCPUs (AMD EPYC), summing to 35 s.", "BoltzTraP2, band interpolation and Boltzmann transport (13 atoms, 15 bands, 4,508 irreducible k-points): 65 s on 32 vCPUs (AMD EPYC).", "Together these used 5.2 vCPU-hours."]}}